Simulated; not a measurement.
{"formula": "K2LiAlH6", "space_group": "R-3m", "property": "point defect", "of": {"defect": "Si on Al's site", "site": ["Al", "3b", 0, 0, 0.5]}, "method": {"name": "HSE06 supercell at one k-point, with the atoms held where r²SCAN left them after a search in PBEsol, and corrected for its size", "program": "VASP 6.6.1, with our DFT code for the band gap and the permittivities, and pydefect 0.10.1 for the correction"}, "notes": ["Only the nearest neighbours are listed, so longer bonds may be left out.", "The remaining notes are on the crystal's structure and ground state.", "The gap in r²SCAN is typically 20 to 30% too narrow, by our tests."], "caution": "Some of these results are doubtful; see the notes after them.", "structure": {"cell": {"a": 5.564, "c": 27.142}, "sites": [["K", "6c", 0, 0, 0.127], ["K", "6c", 0, 0, 0.2863], ["Li", "6c", 0, 0, 0.4075], ["Al", "3a", 0, 0, 0], ["Al", "3b", 0, 0, 0.5], ["H", "18h", 0.1445, 0.8555, 0.4608], ["H", "18h", 0.1512, 0.8488, 0.0372]], "relaxed_in": "r²SCAN", "starting_structure": "a calculated one from the Materials Project"}, "values": {"host_band_gap_eV": 3.69, "stable_charges": [1, 0], "transition_levels": [{"charges": "+1/0", "above_valence_band_eV": null, "below_conduction_band_eV": null}]}, "ground_state": {"method": "r²SCAN", "program": "our DFT code", "energy_above_hull_meV_per_atom": 0, "magnetic_order": "none"}, "notes_on_the_results": {"notes": ["Charges from +1 to −1 were calculated, in a supercell of 60 atoms whose images lie 9.6 Å apart. There, at one mean-value k-point, away from Γ, VASP relaxed ten defect structures with PBEsol, and then, with r²SCAN, the best at each charge that the defect held. A relaxation stops, often at its first step in the second functional, once it is predicted to gain under 4 meV more in the first or 8 meV in the second, and that gain is counted. One that runs out of steps may have up to 50 meV left. The size correction (after Kumagai and Oba) uses a static permittivity of 7.5 to 8.3 by axis. Of two sites it is on the one that is lowest at a charge of +1, by 0.17 eV in PBEsol. Its other charges were started only there, and on another site its levels may differ.", "VASP then ran HSE06 on three of the defect's structures and on the perfect cell, with the atoms held. Those are the states that were stable in r²SCAN or might become so, and the hybrid hasn't tested any other charge. The valence-band top is the perfect cell's highest level, moved by r²SCAN's step from its k-point to the true top, and the gap of 3.7 eV is HSE06's by our DFT code.", "A carrier is widely spread in the hybrid. In so small a cell its exchange with itself and the size correction then make its level too deep, so that isn't settled.", "As the Fermi level rises through the gap, the defect's charge goes from +1 to 0. (+1/0) isn't settled, and came out 3.58 eV above the valence-band top and 0.11 eV below the conduction-band bottom. No negative state was found to be stable in the gap (though the crossing (0/−1) lies only 0.37 eV inside the conduction band).", "Counting from the valence-band top, the study from r²SCAN's energies, in the same gap, has (+1/0) shallow, about 0.1 eV from the conduction-band bottom by a hydrogen-like model.", "At a charge of +1, it has 6 H at 1.60 Å, where Al had 6 H at 1.75 Å. At a charge of 0, with one unpaired electron, it has 6 H at 1.64 Å, where Al had 6 H at 1.75 Å.", "At a charge of 0 a carrier has a wide orbital, which in so small a cell gains up to 0.18 eV too much by exchange with itself, so it may be bound that much less.", "At a charge of −1 the extra electrons spread widely from each of the search's usual starting structures that settled in PBEsol, whose conduction band lies too low. So three distorted starting structures were relaxed again at a k-point where that band lies 0.37 eV higher. The lowest structure that kept those electrons localised wasn't the best at that charge back at the usual k-point. A DX centre isn't ruled out.", "HSE06 often makes so wide a gap too narrow, by a few tenths of an eV or, in the widest, by over 2 eV, so levels may lie further from one edge or both than is given, and one just inside the true gap may be missed."], "on_the_method": {"known_error": "Twenty donors' levels were 0.13 eV from measured ones on average, but the eight deeper than 0.1 eV were 0.3 off and the worst 1.2."}}, "run_times": {"this_property": ["Our DFT code, r²SCAN single point (20 atoms, 32 k-points): 5 s on 4 vCPUs (AMD EPYC).", "Our DFT code, HSE06 single point with band energies (20 atoms, 25 k-points, bands at 1 k-point): 47 s on 16 vCPUs (AMD EPYC).", "Our DFT code, r²SCAN single point with band energies (20 atoms, 108 k-points, bands at 4 k-points): 7 s on 4 vCPUs (AMD EPYC).", "Our DFT code, r²SCAN DFPT Γ-point phonons, permittivity and Born charges with their ground state (20 atoms, 32 k-points, further k-points of its own for the field's response): 18 s on 16 vCPUs (AMD EPYC).", "pydefect, finite-size charge corrections, 13 runs: 2 to 3 s each on 4 vCPUs (AMD EPYC), summing to 33 s.", "Its runs, timed or not, include those on the perfect crystal, and the semilocal search for the defect's structures."]}}